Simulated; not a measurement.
{"formula": "AgCu2PS4", "space_group": "I-42m", "property": "elastic stiffness", "method": {"name": "r²SCAN, from the stresses under strains of about 1% with the atoms relaxed, at 0 K", "program": "dft", "known_error": "In our tests of r²SCAN on semiconductors and insulators without moments, the bulk modulus was typically 6% from the measured one (167 crystals), and the shear modulus 4%, mostly too high (57)."}, "notes": ["The constants are the independent ones, in Voigt's notation, with x along a and y in the plane of a and b.", "The first three moduli are a polycrystal's, as Hill's means of Reuss's and Voigt's bounds, and they give the sound speeds and the Debye temperature. The hydrostatic bulk modulus is a single crystal's, in the limit of zero pressure. The minimum conductivity is Cahill's estimate of what vibrations alone would carry in the same solid fully disordered, at high temperature, and isn't the crystal's.", "An elastically stable crystal can still have unstable vibrations.", "The remaining notes are on the crystal's structure and ground state.", "r²SCAN puts Cu's and Ag's filled d levels too high, so such a compound's gap is typically 0.6 to 1.1 eV too narrow, and can close."], "structure": {"cell": {"a": 5.503, "c": 9.73}, "sites": [["Ag", "2a", 0, 0, 0], ["Cu", "4d", 0, 0.5, 0.25], ["P", "2b", 0, 0, 0.5], ["S", "8i", 0.2139, 0.2139, 0.3722]], "relaxed_in": "r²SCAN", "starting_structure": "a calculated one from the Alexandria database"}, "values": {"bulk_modulus_GPa": 78.4, "shear_modulus_GPa": 25.6, "young_modulus_GPa": 69.2, "poisson_ratio": 0.35, "elastically_stable": true, "elastic_constants_GPa": {"C11": 105, "C12": 70.9, "C13": 65.9, "C33": 93.3, "C44": 30.8, "C66": 40.9}, "density_g_per_cm3": 4.44, "hydrostatic_bulk_modulus_GPa": 78.1, "bulk_modulus_bounds_GPa": [78.1, 78.8], "shear_modulus_bounds_GPa": [23.9, 27.2], "universal_anisotropy_index": 0.69, "bulk_over_shear_modulus": 3.07, "young_moduli_along_x_y_z_GPa": [48.4, 48.4, 43.9], "linear_compressibilities_along_x_y_z_per_TPa": [3.54, 3.54, 5.71], "longitudinal_sound_speed_km_per_s": 5.03, "transverse_sound_speed_km_per_s": 2.4, "mean_sound_speed_km_per_s": 2.7, "debye_temperature_K": 304, "minimum_lattice_thermal_conductivity_W_per_m_K": 0.78}, "ground_state": {"method": "r²SCAN", "program": "dft", "energy_above_hull_meV_per_atom": 0, "magnetic_order": "none"}, "run_times": {"this_property": ["r²SCAN relaxation in a fixed cell for the elastic constants, 2 runs (8 atoms, 147 k-points, 6 steps): 16 to 18 s each on 16 vCPUs (AMD EPYC).", "r²SCAN relaxation in a fixed cell for the elastic constants, 3 runs (8 atoms, 147 k-points): from 15 s (2 steps) to 39 s (6 steps) on 4 vCPUs (AMD EPYC), summing to 92 s.", "Together these used 15 vCPU-minutes."]}}